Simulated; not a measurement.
{"formula": "C10H11NO4S", "space_group": "P-1", "property": "relaxed structure and formation energy", "method": {"name": "r²SCAN+rVV10", "program": "dft", "known_error": "On molecular and organic crystals with hydrogen in our tests, none with a Hubbard U, it put 14 formation energies 0.1 eV per atom below their measured enthalpies, and made volumes 5% too small, on average. Its competing phases and elements may have used any of our builds. Put on one zero, their energies agreed within 0.13 meV per atom in nine of ten, but about one magnetic run in fifty ended in another state."}, "notes": ["The hull is built from a list of measured and predicted phases of these elements, in the same method. Most of those were relaxed by a learned potential and then loosely by DFT, which in a few left the potential's cell as it was.", "The formation energy leaves out zero-point energy, which matters with so much hydrogen.", "The cohesive energy is relative to free atoms, and not to free molecules.", "An organic compound can lie far above the hull and still keep, since its bonds change only over high barriers.", "The groups are judged by their atoms' distances, and leave out bonds to metals.", "A label such as C1 counts that element's sites, in the structure's order.", "The formation energy is relative to graphite, H₂ molecules, O₂ molecules, N₂ molecules and orthorhombic S₈.", "Our list of phases has no other structure of this formula, so none was compared.", "In a crystal of molecules, the gap in r²SCAN+rVV10 was typically 35 to 45% narrower than by G₀W₀ in our tests."], "structure": {"cell": {"a": 6.747, "b": 9.439, "c": 9.223, "alpha": 65.02, "beta": 86.2, "gamma": 88.13}, "sites": [["C", "2i", 0.0574, 0.4146, 0.2176], ["C", "2i", 0.0463, 0.8458, 0.3706], ["C", "2i", 0.0901, 0.2792, 0.9015], ["C", "2i", 0.109, 0.6899, 0.1354], ["C", "2i", 0.1396, 0.552, 0.8193], ["C", "2i", 0.182, 0.5371, 0.1934], ["C", "2i", 0.2156, 0.4006, 0.88], ["C", "2i", 0.2599, 0.8455, 0.3085], ["C", "2i", 0.3686, 0.696, 0.4076], ["C", "2i", 0.3707, 0.9919, 0.2858], ["H", "2i", -0.0352, 0.9423, 0.2833], ["H", "2i", -0.0278, 0.7363, 0.3967], ["H", "2i", 0.0448, 0.8623, 0.4811], ["H", "2i", 0.1121, 0.2957, 0.2625], ["H", "2i", 0.1457, 0.1602, 0.9462], ["H", "2i", 0.3369, 0.5136, 0.218], ["H", "2i", 0.2909, 0.0955, 0.2071], ["H", "2i", 0.3692, 0.3781, 0.9103], ["H", "2i", 0.3775, 0.4013, 0.5526], ["H", "2i", 0.3777, 0.9962, 0.402], ["H", "2i", 0.4783, 0.0045, 0.7648], ["O", "2i", 0.2033, 0.8147, 0.7323], ["O", "2i", 0.279, 0.5731, 0.4861], ["O", "2i", 0.443, 0.6511, 0.8322], ["O", "2i", 0.4367, 0.293, 0.6024], ["N", "2i", 0.2709, 0.6813, 0.793], ["S", "2i", 0.272, 0.8447, 0.1048]], "relaxed_in": "r²SCAN+rVV10", "before_relaxation": {"source": "a measured one from the Crystallography Open Database", "space_group": "P-1", "cell": {"a": 6.938, "b": 9.45, "c": 9.64, "alpha": 66.37, "beta": 87.99, "gamma": 88.3}, "sites": [["C", "2i", 0.0525, 0.4203, 0.2141], ["C", "2i", 0.0695, 0.8533, 0.3653], ["C", "2i", 0.0871, 0.2804, 0.8955], ["C", "2i", 0.1054, 0.6894, 0.1403], ["C", "2i", 0.1375, 0.5462, 0.8203], ["C", "2i", 0.1738, 0.538, 0.1935], ["C", "2i", 0.2096, 0.3974, 0.8766], ["C", "2i", 0.2702, 0.8441, 0.3037], ["C", "2i", 0.3733, 0.6963, 0.4005], ["C", "2i", 0.3903, 0.9859, 0.2791], ["H", "2i", 0.0011, 0.9402, 0.2936], ["H", "2i", 0.0023, 0.7602, 0.3821], ["H", "2i", 0.0773, 0.8653, 0.4592], ["H", "2i", 0.0982, 0.3187, 0.2509], ["H", "2i", 0.1336, 0.179, 0.9331], ["H", "2i", 0.3037, 0.5168, 0.2153], ["H", "2i", 0.3247, 0.0773, 0.2119], ["H", "2i", 0.3388, 0.3769, 0.9012], ["H", "2i", 0.3966, 0.3899, 0.5717], ["H", "2i", 0.4076, 0.9928, 0.3745], ["H", "2i", 0.486, 0.0236, 0.7646], ["O", "2i", 0.2015, 0.8028, 0.7502], ["O", "2i", 0.2868, 0.584, 0.4848], ["O", "2i", 0.435, 0.643, 0.8285], ["O", "2i", 0.4405, 0.3023, 0.6167], ["N", "2i", 0.2678, 0.673, 0.797], ["S", "2i", 0.265, 0.8415, 0.1129]]}}, "values": {"formation_energy_eV_per_atom": -0.234, "energy_above_hull_meV_per_atom": 304, "cohesive_energy_eV_per_atom": 4.75, "band_gap_eV": 2.08, "gap_is_direct": false, "least_direct_gap_eV": 2.14, "density_g_per_cm3": 1.51, "volume_Å3_per_atom": 9.84, "magnetic_order": "none", "covalent_groups_of_non_metals_per_formula_unit": {"C10H11NO4S": 1}, "dimensions_of_bonding": 0, "is_polar": false, "nearest_neighbours_Å": {"H–O": 1.01, "C–H": 1.08, "C–O": 1.23, "O–N": 1.23, "C–C": 1.38, "C–S": 1.77}, "neighbours": {"C1, C3, C6 and C7": "1 H at 1.08 Å and 2 C at 1.38 to 1.40 Å (C–C–C 118 to 120°)", "C2 and C10": "3 H at 1.09 Å and 1 C at 1.52 Å", "C4": "2 C at 1.40 Å (120° apart) and 1 S at 1.77 Å", "C5": "2 C at 1.39 Å and 1 N at 1.46 Å", "C8": "3 C (1 at 1.51 and 2 at 1.52 Å) and 1 S at 1.88 Å", "C9": "2 O at 1.23 and 1.31 Å (123° apart) and 1 C at 1.51 Å", "H1, H2, H3, H4, H5, H6, H7, H8, H10 and H11": "1 C at 1.08 to 1.09 Å", "H9": "1 O at 1.01 Å, facing 1 O at 1.61 Å (O–H···O 176°)", "O1 and O3": "1 N at 1.23 Å", "O2": "1 C at 1.23 Å", "O4": "1 H at 1.01 Å and 1 C at 1.31 Å", "N": "2 O at 1.23 Å (124° apart) and 1 C at 1.46 Å", "S": "2 C at 1.77 and 1.88 Å (102° apart)"}, "lowest_mixture_of_other_formulas": [{"formula": "H2O", "space_group": "R-3", "share_of_atoms": 0.37, "formation_energy_eV_per_atom": -1.067, "structure_is_from": "the Materials Project"}, {"formula": "C", "share_of_atoms": 0.364}, {"formula": "(NH4)2CO3·H2O", "space_group": "Pnma", "share_of_atoms": 0.105, "formation_energy_eV_per_atom": -0.855, "structure_is_from": "OQMD"}, {"formula": "(NH4)2S5", "space_group": "P2_1/c", "share_of_atoms": 0.093, "formation_energy_eV_per_atom": -0.3, "structure_is_from": "the Materials Project"}, {"formula": "(NH4)2S", "space_group": "Fm-3m", "share_of_atoms": 0.068, "formation_energy_eV_per_atom": -0.377, "structure_is_from": "OQMD"}], "energy_above_that_mixture_meV_per_atom": 304}, "measured": ["Measured at an unlisted temperature: a = 6.938 Å, b = 9.450 Å, c = 9.640 Å, α = 66.37°, β = 87.99° and γ = 88.30° (Acta Crystallographica E, 2008; COD 2217186). The relaxed volume is 8.2% smaller. In the measured cell, the relaxed fractional coordinates put every atom but H within 0.20 Å of its measured place, and every H within 0.35 Å. A measured place of H is often rough, above all where it was found with X-rays, which hardly see H and put it too near the atom that it is bonded to."], "notes_on_the_results": {"notes": ["DFT reaches this structure both by itself and after a learned potential has taken the relaxation's first steps. No distortion of lower symmetry was looked for, except any that an order of spins or orbitals brings, so the crystal may be unstable against one.", "Its volume ends 8% smaller than in the measured structure from which it began. The calculation leaves out thermal and zero-point expansion.", "The strongest bonds, judged by their lengths, form separate C₁₀H₁₁O₄NS groups, and the shortest contact between those is H–O at 1.61 Å. Between atoms other than H it is O–O at 2.62 Å.", "No moments survive from a start with parallel spins.", "The band gap is indirect, from the zone-boundary point k = (0.5, 0.5, 0) to a point near k = (0.07, −0.19, 0.15). The least direct gap lies at a point near k = (−0.33, 0.17, 0.5). Here k is in the reciprocal axes of the conventional cell."]}, "run_times": {"relaxation_and_ground_state": ["The learned potential PET-MAD, first guess at the structure, which DFT may not use (54 atoms): 34 s on 4 vCPUs (Intel Xeon).", "r²SCAN+rVV10 single point, 2 runs (54 atoms, 24 k-points, spin-polarised): 14 to 15 s each on 16 vCPUs (AMD EPYC).", "r²SCAN+rVV10 relaxation, 5 runs (54 atoms): from 10 s (18 k-points, 2 steps) to 72 s (24 k-points, 15 steps) on 16 vCPUs, summing to 2.2 min.", "r²SCAN+rVV10 single point with band energies, 2 runs (54 atoms, 24 k-points): 13 s (bands at 77 k-points) and 16 s (bands at 60 k-points) on 16 vCPUs (AMD EPYC).", "Together these used 53 vCPU-minutes."]}}